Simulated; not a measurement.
{"fragment": "Sc(C2H4)Cl2", "formula": "ScC2H4Cl2", "face": "Al₃Sc(111)", "about": "Part of a network of reactions for the thermal atomic layer deposition of Al3Sc on itself. The slab was cut from the crystal at rev-vdW-DF2's lattice (a = 4.094 Å), and is 7.3 Å thick, with its lowest 50% of atoms held and Al and Sc outermost. In rev-vdW-DF2 it had the lowest surface energy of 9 endings of 5 low-index faces that aren't polar, each in its smallest cell, at chemical potentials midway between those of the film's equilibria with its two neighbouring solids. In rev-vdW-DF2's tests of this slab with Cl, CO and an adatom, a finer k-mesh than the energies' moved an energy of adsorption by up to 0.03 eV (2.3%), a wider cell (where the site was the same) by 0.04 eV (2.8%), and more held layers by 0.11 eV (7.6%), where the percentages are of those energies' mean size.", "method": "Plane-wave PAW DFT. rev-vdW-DF2 made the structures and vibrations, from starts that learned potentials proposed, and r²SCAN+rVV10, optB88-vdW and RPBE are single points on those structures. optB88-vdW is close kin to rev-vdW-DF2, so their agreement shows little, and RPBE has no dispersion, so it binds large fragments too weakly. A star marks what is adsorbed. Each fragment is alone in its cell on a clean face, where a film that grows is crowded and rough. Energies are electronic, with no zero-point energy unless they say so. The slab is Al48Sc16, with its lowest 32 atoms held, in a cell of 1.16 nm² by 25 Å, with a dipole correction. Its k-mesh is 2×2 shifted for structures and 3×3 shifted for energies, which are extrapolated from a Gaussian smearing of 0.2 eV. Each energy had a search for lower electronic states. rev-vdW-DF2's also tested for a magnet, and the other methods have spin only where it found one. Free molecules and solids were relaxed in rev-vdW-DF2 too, in cells and meshes of their own, and each method has one cutoff for them and the slab. Atoms count as bonded within 1.22 times the sum of their covalent radii plus 0.1 Å, and hollows of different stacking aren't told apart. Wavenumbers are with the slab held still, so by the reduced mass the stretch of a bond to one of its atoms is too low, by up to about half where that atom is much the lighter.", "search": "The learned potential PET-MAD relaxed 112 starts, which were made by docking it at random sites. It then tried 96 changes to the lowest. Another learned potential relaxed 144 more starts. DFT relaxed 5 of the proposed structures.", "known_errors": ["Against 9 binding energies of H, O and small molecules on Ru, Rh and Ir, derived from measurements, the mean absolute error was 0.33 eV (29% of the mean size) in rev-vdW-DF2, 0.49 (43%) in r²SCAN+rVV10, 0.33 (29%) in optB88-vdW and 0.29 (25%) in RPBE. In rev-vdW-DF2, all of them were too strong. RPBE's error is mostly that of NH₃ and two alkanes, which it binds too weakly or not at all. In rev-vdW-DF2, 7 differences between them of over 0.2 eV (0.61 on average) were 25% off, and 100% had the right sign. So rev-vdW-DF2 missed our pass mark (0.2 eV and 25%, with differences under 50% off and 85% right in sign). Trends between faces are barely tested. No measured case had a halogen, a precursor or a large ligand, or was on Mo or a compound.", "In all 26 whole reactions that were checked against tabulated enthalpies (of metal halides, carbonyls and RuO₄), all four methods put the way from the gaseous precursor to the film too far uphill, by a mean 1.6 to 1.9 eV a molecule (47% to 57% of the mean size). Their spread doesn't show this error, and how it's shared among the steps is unknown.", "A random 75 early fragments were searched again, about three times as hard and from another seed. In rev-vdW-DF2 that found a state over 0.1 eV lower (3% of a mean formation energy) in 6 of them, by at most 0.8 eV. The larger ones among them had had about 50 to 65 starts on PET-MAD, where later ones have 112."], "formation_energy_eV": {"reaction": "Sc(solid) + 2 CH4(g) + 2 HCl(g) → Sc(C2H4)Cl2* + 3 H2(g)", "rev-vdW-DF2": -3.44, "r²SCAN+rVV10": -3.54, "optB88-vdW": -3.67, "RPBE": -1.96, "range": "1.71 eV, 54% of their mean size (0.23 eV without RPBE)", "signs": "agree"}, "in_rev-vdW-DF2": {"bonded": "Sc to 3 Al and 1 Sc; C to 1 Al and 1 Sc; C to 1 Sc; H to 1 Sc; Cl to 1 Sc (×2)", "bonds_to_the_slab_Å": {"Sc1–Al(s)": [2.8, 2.81, 2.89], "Sc1–Sc(s)": [3.54], "C2–Al(s)": [2.14], "C2–Sc(s)": [2.54], "C5–Sc(s)": [2.31], "H6–Sc(s)": [2.25], "Cl8–Sc(s)": [2.64], "Cl9–Sc(s)": [2.67]}, "own_bonds_Å": {"C2–H3": 1.11, "C2–H4": 1.1, "Sc1–C5": 2.4, "C2–C5": 1.53, "C5–H6": 1.12, "C5–H7": 1.11, "Sc1–Cl8": 2.5, "Sc1–Cl9": 2.5}, "bader_charge_e": -1.19, "bader_charges_e": {"Sc1": 1.54, "C2": -0.67, "H3": 0.0, "H4": 0.0, "C5": -0.52, "H6": -0.04, "H7": -0.02, "Cl8": -0.74, "Cl9": -0.74}, "work_function_eV": {"clean": 4.43, "with_it": 4.32}, "d_band_centre_of_the_bonded_atoms_when_clean_eV": 1.95, "largest_move_of_a_slab_atom_Å": 0.4, "wavenumbers_cm-1": "58 62 89 107 138 148 157 194 196 263 283 291 327 393 422 640 867 913 972 1089 1172 1384 1403 2741 2820 2881 2935", "poses_and_their_eV_above_it_on_the_structures_mesh": [["Sc to 3 Al and 1 Sc; C to 1 Al and 1 Sc; C to 1 Sc; H to 1 Sc; Cl to 1 Sc (×2)", 0.0], ["Sc to 3 Al; Cl to 1 Sc (×2)", 0.02], ["Sc to 3 Al; Cl to 1 Sc (×2)", 0.05], ["Sc to 3 Al and 2 Sc; C to 1 Al and 1 Sc; H to 1 Sc; C to 1 Al; Cl to 1 Sc (×2)", 0.11]], "structure_Å": "Sc1 0.00 0.00 1.96; C2 -3.39 -0.20 1.95; H3 -3.07 -1.22 2.20; H4 -4.33 0.01 2.50; C5 -2.25 0.75 2.32; H6 -2.59 1.82 2.39; H7 -1.91 0.57 3.37; Cl8 -0.10 -2.42 2.60; Cl9 2.02 1.32 2.61; Sc(s) -2.68 1.46 0.17; Al(s) 0.11 1.65 -0.32; Al(s) 1.63 -0.90 -0.25; Al(s) -1.20 -0.89 -0.41; Al(s) -4.20 -0.91 0.11; Sc(s) 0.14 -3.32 0.13; Sc(s) 2.94 1.59 0.13"}, "run_times": ["a search for a fragment's poses with the learned potential PET-MAD (73 atoms): 718 s on 16 vCPUs (Intel Xeon).", "relaxations with a learned potential, and not DFT (73 atoms): 24 s on one shared H100.", "rev-vdW-DF2 relaxation of a slab, 6 runs (64 to 73 atoms): 17 to 851 s each on 16 vCPUs (AMD EPYC, Intel Xeon).", "rev-vdW-DF2 single point on a slab, with a search for lower electronic states, 4 runs (64 to 73 atoms): 14 to 325 s each on 16 vCPUs (AMD EPYC, Intel Xeon).", "r²SCAN+rVV10 single point on a slab, with a search for lower electronic states, 2 runs (64 to 73 atoms): 59 to 210 s each on 16 vCPUs (AMD EPYC, Intel Xeon).", "optB88-vdW single point on a slab, with a search for lower electronic states, 2 runs (64 to 73 atoms): 23 to 24 s each on 16 vCPUs (AMD EPYC).", "RPBE single point on a slab, with a search for lower electronic states, 2 runs (64 to 73 atoms): 12 to 59 s each on 16 vCPUs (AMD EPYC).", "rev-vdW-DF2 force constants of an adsorbate by finite differences in the DFT code, 2 runs (73 atoms): 163 to 243 s each on 16 vCPUs (AMD EPYC)."]}